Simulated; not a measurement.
{"formula": "AuInSnSe3", "space_group": "Cmcm", "property": "lattice thermal conductivity", "of": {"temperature_K": 600}, "method": {"name": "the phonons' Boltzmann equation with three-phonon, four-phonon and isotope scattering, and wave-like tunnelling between branches, on forces from r²SCAN+rVV10", "program": "The DFT code, phono3py 4.13 and FourPhonon 1.3, with our own scripts for the force constants", "known_error": "In our tests near 300 K, some in PBEsol, crystals that were too anharmonic for this method or had imaginary modes came out at 0.3 to 4 times the measured value."}, "notes": ["The crystal is taken as perfectly ordered, and any mixing of its elements on one kind of site, as in a solid solution, would usually lower the conductivity, and greatly if their masses differ widely.", "An element's sites are numbered in the order in which the structure lists them.", "Wavevectors q are in the reciprocal axes of the conventional cell. After ≡ comes the shortest equivalent one.", "The values leave out spin–orbit coupling."], "caution": "Some of these results are doubtful; see the notes after them.", "structure": {"cell": {"a": 3.977, "b": 14.093, "c": 10.732}, "sites": [["Au", "4c", 0, 0.339, 0.25], ["In", "4a", 0, 0, 0], ["Sn", "4c", 0, 0.6898, 0.25], ["Se", "4c", 0, 0.0508, 0.25], ["Se", "8f", 0, 0.3671, 0.0232]], "relaxed_in": "r²SCAN+rVV10", "starting_structure": "a calculated one from the Open Quantum Materials Database"}, "values": {"conductivity_W_per_m_K": null}, "ground_state": {"method": "r²SCAN+rVV10", "program": "dft", "energy_above_hull_meV_per_atom": 29, "magnetic_order": "none"}, "notes_on_the_results": {"notes": ["The conductivity isn't settled, since in displacements as large as thermal motion's at 600 K the cubic forces are 32.7% of the harmonic ones, and we trust force constants of the lattice at rest only up to 30%. The fitted force constants give no imaginary phonon.", "Its phonons' widths are on average 20.9% of their frequencies, counting none as over 100%, where we trust this perturbation theory only up to 8%. Without four-phonon scattering, whose calculated rates are unsure once they are so high, the mean width would be 10.9%. The solution itself came to 0.44 W/(m K), as a mean over directions. That and the figures below may be far off, and count as no values. In our tests, crystals that were too anharmonic mostly came out at 0.4 to 0.9 times their measured conductivities, but CuI at 4 times. The force constants were fitted to the forces in 118 randomly displaced supercells, with Born charges found by perturbation theory with r²SCAN.", "By direction, the solution came to 0.50 W/(m K) along a, 0.26 along b and 0.55 along c.", "The heat capacity is 1.64 MJ/(m³ K). In displacements as large as classical thermal motion's, the cubic forces are 33% of the harmonic ones. The strongest bonds set that figure, which says little of a loosely held atom. Over all the modes, most of which carry little heat, the phonons' widths are on average 20.9% of their frequencies, and would be 10.9% without four-phonon scattering. Four-phonon collisions make 30% of the scattering of those that carry the heat.", "Half of the heat is carried by phonons below 42 cm⁻¹, and nine tenths below 125, in a spectrum that reaches 231. Half is carried by free paths of over 1.6 nm, in modes that hold 2.2% of the heat capacity. Half is carried by phonons that are faster than 1.5 km/s, and half by those that live longer than 1.4 ps. These medians follow whichever modes still carry the heat, so more scattering can raise them. Those figures are of the mean over directions. In the worst one, half of the heat is carried by modes that hold 0.10% of the heat capacity, and the carriers' velocities have a median component that way of 1.1 km/s, and their lifetimes a median of 7.1 ps. In the best, those are 0.51%, 1.5 km/s and 1.4 ps.", "By frequency, in steps of 20 cm⁻¹ from zero, the shares of the heat are 31, 17, 18, 4, 7, 10, 5, 3 and 3%, with 2% above 180. By branch, counted from the lowest at each wavevector, the first 6 carry 14, 24, 4, 4, 4 and 3%, and the other 30 together 46%.", "These are the 8 modes with the largest shares of the heat on this mesh of 750 wavevectors, each with its number of equivalent wavevectors, its frequency, speed and lifetime, and their joint share: branch 2 at q = (0, 0, 1/5), ×2, 10 cm⁻¹, 1.6 km/s, 91 ps, 8.0%; branch 2 at q = (0, 1/5, 1/5), ×4, 13 cm⁻¹, 1.6 km/s, 22 ps, 3.0%; branch 1 at q = (0, 0, 1/5), ×2, 9 cm⁻¹, 1.5 km/s, 34 ps, 2.6%; branch 2 at q = (1/15, 0, 0), ×2, 10 cm⁻¹, 1.8 km/s, 25 ps, 2.3%; branch 1 at q = (0, 1/5, 1/5), ×4, 12 cm⁻¹, 1.5 km/s, 17 ps, 2.0%; branch 1 at q = (1/15, 0, 1/5), ×4, 13 cm⁻¹, 1.6 km/s, 15 ps, 2.0%; branch 2 at q = (0, 1/5, 0), ×2, 8 cm⁻¹, 1.6 km/s, 28 ps, 1.8%; branch 1 at q = (0, 1/5, 0), ×2, 7 cm⁻¹, 1.4 km/s, 30 ps, 1.5%. The modes nearest Γ also stand for the longer waves that the mesh misses, so their shares, and those of the lowest frequencies, depend on the mesh. The four-phonon rates are sampled at random, so the lifetime and share of a mode that is scattered mostly that way can be far off.", "It would be 50% higher without four-phonon scattering, the same with one isotope of each element, and the same by relaxation times. Tunnelling between modes gives 48% of it, or 0.21 W/(m K), which is left out of the shares of the heat above. Our own correction for the longest sound waves, which phono3py's mesh samples poorly, gives 7% of the conductivity. In grains of 100 nm, whose walls scatter every phonon, it is 0.41 W/(m K), or 93% as much. That includes 0.21 W/(m K) of tunnelling, which was calculated again with the walls' scattering added to the modes' widths. Of the heat in those grains, tunnelling aside, half is carried below 48 cm⁻¹ and nine tenths below 134, and the lowest three branches carry 35%. With tunnelling, the conductivity within such a grain is 0.49 W/(m K) along a, 0.25 along b and 0.49 along c. Tunnelling isn't calculated again for the mean values without four-phonon scattering and with one isotope of each element, but is held at 0.21 W/(m K).", "By the fitted force constants, the lowest optical mode at Γ is 19 cm⁻¹, with 39% of its kinetic energy on Sn, 30% on In and 26% on Se (26% on Se2); and the lowest mode of the waves that double the cell, at the zone-boundary point q = (1, 0, 0) ≡ (0, 1, 0), is 15 cm⁻¹, with 41% of its kinetic energy on Sn, 32% on In and 22% on Se (22% on Se2). Under 40 cm⁻¹ the fit can be off by tens of cm⁻¹, and can hide a weak instability. A mode can be low because its atoms are heavy, so these shares needn't show which atom is held most loosely.", "At 600 K its phonons are strongly damped. Heat then also shifts their frequencies, which is left out, and can change the value by a third or more.", "In its harmonic spectrum, by frozen waves, a mode at Γ or on the zone's boundary is too soft, beside the calculation's noise, to be sure of its frequency or that it's real.", "The remaining notes are on the crystal's structure and ground state.", "In r²SCAN+rVV10, a gap as narrow as this crystal's is often half the real one, or less."]}, "run_times": {"this_property": ["Drawing of randomly displaced supercells: 1 s on 4 vCPUs (AMD EPYC).", "r²SCAN+rVV10 single point, 122 runs: from 23 s (36 atoms, 3×3×3 k-mesh) to 2.2 min (60 atoms, 40 k-points) on 16 vCPUs, summing to 1.9 h.", "r²SCAN DFPT permittivity and Born charges with their ground state (12 atoms, 144 k-points, further k-points of its own for the field's response): 1.7 min on 16 vCPUs (Intel Xeon).", "phono3py and FourPhonon, phonon Boltzmann transport with three-phonon scattering and randomly sampled four-phonon processes, after a fit of force constants to given forces (12 atoms, 750 three-phonon q-points): 3.6 min on 16 vCPUs (AMD EPYC).", "Together these used 31 vCPU-hours."]}}